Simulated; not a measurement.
{"material": "amorphous TiO₂ on 4H-SiC", "family": "amorphous insulators on GaN and silicon carbide", "design": {"channel": "4H-SiC", "host": "Ti", "guest": null, "share": 0.3, "nitrogen": 0}, "what": "one periodic stack of amorphous TiO₂ and 4H-SiC(0001), with two interfaces", "formula": "Ti32C120H24O76Si120", "method": "Quenched from the melt with the learned potential PET-MAD, and partly relaxed in r²SCAN with the channel's inner planes held. The barriers use this stack's line-up, HSE06 edges for the channel, and dielectric-dependent PBE0 edges for the vibrating glass. The channel is two mirrored halves, whose backs are capped with hydrogen and face each other across a gap.", "check_against_measurements": {"summary": "Barriers for holes were compared with 18 photoemission values from three groups, mostly of simple oxides on GaN. A change of insulator within one group's values was 0.63 eV off, against 1.03 eV for predicting no change, but among the metal oxides alone it was hardly better than predicting no change. Barriers for electrons failed the same check (1.6 eV off, no better than no change), and oxynitrides, the interface's own dipole and the other properties are unchecked.", "properties": {"barrier for holes": {"bar": "missed, with an error in a change of 0.63 eV, where 0.5 was allowed and predicting no change gives 1.03", "least_change_taken_as_resolved": "0.65 eV"}}, "failed": {"barrier for electrons": "an error in a change of 1.63 eV, against a bar of 0.50 and 1.60 for predicting no change"}}, "caveats": ["The hybrid's gaps of these glasses can miss those of real films by about 2 eV either way. Silica's is 9.9 eV against a measured 8.9 (Afanas'ev and Stesmans, 2000), and MgO's barriers on GaN are 2.3 eV for holes and 0.1 for electrons, against a measured 1.2 and 2.8 (Supardan and colleagues, 2019)."], "caution": "Some of these results are doubtful; see the notes after them.", "quench_ps": 13.8, "barriers_ev": {"electrons": -0.293, "holes": 1.815}, "r2scan_gap_at_one_k_point_ev": 1.973, "largest_force_left_ev_angstrom": 0.093, "structure_from_learned_potential": {"lattice_angstrom": [[9.228, 5.328, 0.0], [-9.228, 5.328, 0.0], [0.0, 0.0, 45.287]], "sites_fractional": [["Si", 0.0017, 0.5047, 0.6053], ["Si", 0.1633, 0.8352, 0.6052], ["Si", 0.0024, 0.0041, 0.6045], ["Si", 0.1641, 0.3354, 0.605], ["Si", 0.333, 0.6731, 0.6054], ["Si", 0.3311, 0.1715, 0.6048], ["Si", 0.5036, 0.5063, 0.6062], ["Si", 0.6631, 0.8347, 0.6051], ["Si", 0.5032, 0.0043, 0.605], ["Si", 0.665, 0.3345, 0.6052], ["Si", 0.8325, 0.6751, 0.6058], ["Si", 0.8328, 0.1726, 0.6054], ["C", 0.1667, 0.6705, 0.591], ["C", 0.3333, 0.0028, 0.5924], ["C", 0.1656, 0.1709, 0.5901], ["C", 0.3339, 0.5041, 0.5928], ["C", 0.4992, 0.8363, 0.5907], ["C", 0.5, 0.3379, 0.5917], ["C", 0.6665, 0.6709, 0.5908], ["C", 0.8323, 0.0029, 0.5925], ["C", 0.6667, 0.17, 0.5904], ["C", 0.8331, 0.5051, 0.5928], ["C", 0.9994, 0.8365, 0.5906], ["C", 0.9995, 0.3374, 0.5909], ["Si", 0.1667, 0.6672, 0.5496], ["Si", 0.3333, 0.0003, 0.55], ["Si", 0.1663, 0.1674, 0.5492], ["Si", 0.3336, 0.5007, 0.5502], ["Si", 0.4998, 0.8337, 0.5494], ["Si", 0.5, 0.3343, 0.5499], ["Si", 0.6667, 0.6673, 0.5496], ["Si", 0.833, 0.0004, 0.5501], ["Si", 0.6666, 0.1671, 0.5494], ["Si", 0.8333, 0.501, 0.5502], ["Si", 0.9997, 0.8336, 0.5494], ["Si", 0.9998, 0.3339, 0.5496], ["C", 0.1667, 0.5, 0.5357], ["C", 0.3333, 0.8333, 0.5357], ["C", 0.1667, 1.0, 0.5357], ["C", 0.3333, 0.3333, 0.5357], ["C", 0.5, 0.6667, 0.5357], ["C", 0.5, 0.1667, 0.5357], ["C", 0.6667, 0.5, 0.5357], ["C", 0.8333, 0.8333, 0.5357], ["C", 0.6667, 1.0, 0.5357], ["C", 0.8333, 0.3333, 0.5357], ["C", 0.0, 0.6667, 0.5357], ["C", 0.0, 0.1667, 0.5357], ["Si", 0.1667, 0.5, 0.4939], ["Si", 0.3333, 0.8333, 0.4939], ["Si", 0.1667, 1.0, 0.4939], ["Si", 0.3333, 0.3333, 0.4939], ["Si", 0.5, 0.6667, 0.4939], ["Si", 0.5, 0.1667, 0.4939], ["Si", 0.6667, 0.5, 0.4939], ["Si", 0.8333, 0.8333, 0.4939], ["Si", 0.6667, 1.0, 0.4939], ["Si", 0.8333, 0.3333, 0.4939], ["Si", 0.0, 0.6667, 0.4939], ["Si", 0.0, 0.1667, 0.4939], ["C", 0.1667, 0.6667, 0.48], ["C", 0.3333, 0.0, 0.48], ["C", 0.1667, 0.1667, 0.48], ["C", 0.3333, 0.5, 0.48], ["C", 0.5, 0.8333, 0.48], ["C", 0.5, 0.3333, 0.48], ["C", 0.6667, 0.6667, 0.48], ["C", 0.8333, 0.0, 0.48], ["C", 0.6667, 0.1667, 0.48], ["C", 0.8333, 0.5, 0.48], ["C", 0.0, 0.8333, 0.48], ["C", 0.0, 0.3333, 0.48], ["Si", 0.1667, 0.6667, 0.4383], ["Si", 0.3333, 0.0, 0.4383], ["Si", 0.1667, 0.1667, 0.4383], ["Si", 0.3333, 0.5, 0.4383], ["Si", 0.5, 0.8333, 0.4383], ["Si", 0.5, 0.3333, 0.4383], ["Si", 0.6667, 0.6667, 0.4383], ["Si", 0.8333, 0.0, 0.4383], ["Si", 0.6667, 0.1667, 0.4383], ["Si", 0.8333, 0.5, 0.4383], ["Si", 0.0, 0.8333, 0.4383], ["Si", 0.0, 0.3333, 0.4383], ["C", 1.0, 0.5, 0.4245], ["C", 0.1667, 0.8333, 0.4245], ["C", 0.0, 0.0, 0.4245], ["C", 0.1667, 0.3333, 0.4245], ["C", 0.3333, 0.6667, 0.4245], ["C", 0.3333, 0.1667, 0.4245], ["C", 0.5, 0.5, 0.4245], ["C", 0.6667, 0.8333, 0.4245], ["C", 0.5, 1.0, 0.4245], ["C", 0.6667, 0.3333, 0.4245], ["C", 0.8333, 0.6667, 0.4245], ["C", 0.8333, 0.1667, 0.4245], ["Si", 1.0, 0.5, 0.3827], ["Si", 0.1667, 0.8333, 0.3827], ["Si", 0.0, 0.0, 0.3827], ["Si", 0.1667, 0.3333, 0.3827], ["Si", 0.3333, 0.6667, 0.3827], ["Si", 0.3333, 0.1667, 0.3827], ["Si", 0.5, 0.5, 0.3827], ["Si", 0.6667, 0.8333, 0.3827], ["Si", 0.5, 1.0, 0.3827], ["Si", 0.6667, 0.3333, 0.3827], ["Si", 0.8333, 0.6667, 0.3827], ["Si", 0.8333, 0.1667, 0.3827], ["C", 0.1667, 0.6667, 0.3688], ["C", 0.3333, 0.0, 0.3688], ["C", 0.1667, 0.1667, 0.3688], ["C", 0.3333, 0.5, 0.3688], ["C", 0.5, 0.8333, 0.3688], ["C", 0.5, 0.3333, 0.3688], ["C", 0.6667, 0.6667, 0.3688], ["C", 0.8333, 0.0, 0.3688], ["C", 0.6667, 0.1667, 0.3688], ["C", 0.8333, 0.5, 0.3688], ["C", 0.0, 0.8333, 0.3688], ["C", 0.0, 0.3333, 0.3688], ["H", 0.1667, 0.6667, 0.3452], ["H", 0.3333, 0.0, 0.3452], ["H", 0.1667, 0.1667, 0.3452], ["H", 0.3333, 0.5, 0.3452], ["H", 0.5, 0.8333, 0.3452], ["H", 0.5, 0.3333, 0.3452], ["H", 0.6667, 0.6667, 0.3452], ["H", 0.8333, 0.0, 0.3452], ["H", 0.6667, 0.1667, 0.3452], ["H", 0.8333, 0.5, 0.3452], ["H", 0.0, 0.8333, 0.3452], ["H", 0.0, 0.3333, 0.3452], ["Si", 0.9991, 0.5001, 0.0001], ["Si", 0.165, 0.8361, 0.9991], ["Si", 0.9994, 0.9999, 0.0001], ["Si", 0.1665, 0.3369, 0.0007], ["Si", 0.3369, 0.6687, 0.9992], ["Si", 0.3387, 0.1701, 0.9998], ["Si", 0.4996, 0.499, 0.0002], ["Si", 0.67, 0.8409, 0.9999], ["Si", 0.501, 0.0024, 0.9997], ["Si", 0.6683, 0.3374, 0.9999], ["Si", 0.8354, 0.668, 0.0006], ["Si", 0.8376, 0.1696, 0.0004], ["C", 0.168, 0.6687, 0.0123], ["C", 0.3334, 0.0007, 0.0133], ["C", 0.1685, 0.1683, 0.0127], ["C", 0.3348, 0.5021, 0.0139], ["C", 0.5012, 0.8357, 0.0136], ["C", 0.5023, 0.3352, 0.0147], ["C", 0.667, 0.6696, 0.0126], ["C", 0.8359, 0.0033, 0.0147], ["C", 0.6688, 0.1695, 0.013], ["C", 0.8345, 0.5016, 0.0144], ["C", 0.0002, 0.8349, 0.0145], ["C", 0.0007, 0.3361, 0.0148], ["Si", 0.1669, 0.6671, 0.0549], ["Si", 0.3332, 0.0, 0.0552], ["Si", 0.167, 0.1668, 0.0551], ["Si", 0.3336, 0.5004, 0.0555], ["Si", 0.5001, 0.8337, 0.0554], ["Si", 0.5004, 0.3336, 0.0558], ["Si", 0.6667, 0.6673, 0.0551], ["Si", 0.8338, 0.0005, 0.0558], ["Si", 0.667, 0.1672, 0.0552], ["Si", 0.8335, 0.5001, 0.0557], ["Si", 0.0001, 0.8337, 0.0557], ["Si", 0.9999, 0.3338, 0.0559], ["C", 0.1667, 0.5, 0.0694], ["C", 0.3333, 0.8333, 0.0694], ["C", 0.1667, 1.0, 0.0694], ["C", 0.3333, 0.3333, 0.0694], ["C", 0.5, 0.6667, 0.0694], ["C", 0.5, 0.1667, 0.0694], ["C", 0.6667, 0.5, 0.0694], ["C", 0.8333, 0.8333, 0.0694], ["C", 0.6667, 1.0, 0.0694], ["C", 0.8333, 0.3333, 0.0694], ["C", 0.0, 0.6667, 0.0694], ["C", 0.0, 0.1667, 0.0694], ["Si", 0.1667, 0.5, 0.1112], ["Si", 0.3333, 0.8333, 0.1112], ["Si", 0.1667, 1.0, 0.1112], ["Si", 0.3333, 0.3333, 0.1112], ["Si", 0.5, 0.6667, 0.1112], ["Si", 0.5, 0.1667, 0.1112], ["Si", 0.6667, 0.5, 0.1112], ["Si", 0.8333, 0.8333, 0.1112], ["Si", 0.6667, 1.0, 0.1112], ["Si", 0.8333, 0.3333, 0.1112], ["Si", 0.0, 0.6667, 0.1112], ["Si", 0.0, 0.1667, 0.1112], ["C", 0.1667, 0.6667, 0.1251], ["C", 0.3333, 0.0, 0.1251], ["C", 0.1667, 0.1667, 0.1251], ["C", 0.3333, 0.5, 0.1251], ["C", 0.5, 0.8333, 0.1251], ["C", 0.5, 0.3333, 0.1251], ["C", 0.6667, 0.6667, 0.1251], ["C", 0.8333, 0.0, 0.1251], ["C", 0.6667, 0.1667, 0.1251], ["C", 0.8333, 0.5, 0.1251], ["C", 0.0, 0.8333, 0.1251], ["C", 0.0, 0.3333, 0.1251], ["Si", 0.1667, 0.6667, 0.1668], ["Si", 0.3333, 0.0, 0.1668], ["Si", 0.1667, 0.1667, 0.1668], ["Si", 0.3333, 0.5, 0.1668], ["Si", 0.5, 0.8333, 0.1668], ["Si", 0.5, 0.3333, 0.1668], ["Si", 0.6667, 0.6667, 0.1668], ["Si", 0.8333, 0.0, 0.1668], ["Si", 0.6667, 0.1667, 0.1668], ["Si", 0.8333, 0.5, 0.1668], ["Si", 0.0, 0.8333, 0.1668], ["Si", 0.0, 0.3333, 0.1668], ["C", 1.0, 0.5, 0.1806], ["C", 0.1667, 0.8333, 0.1806], ["C", 0.0, 0.0, 0.1806], ["C", 0.1667, 0.3333, 0.1806], ["C", 0.3333, 0.6667, 0.1806], ["C", 0.3333, 0.1667, 0.1806], ["C", 0.5, 0.5, 0.1806], ["C", 0.6667, 0.8333, 0.1806], ["C", 0.5, 1.0, 0.1806], ["C", 0.6667, 0.3333, 0.1806], ["C", 0.8333, 0.6667, 0.1806], ["C", 0.8333, 0.1667, 0.1806], ["Si", 1.0, 0.5, 0.2224], ["Si", 0.1667, 0.8333, 0.2224], ["Si", 0.0, 0.0, 0.2224], ["Si", 0.1667, 0.3333, 0.2224], ["Si", 0.3333, 0.6667, 0.2224], ["Si", 0.3333, 0.1667, 0.2224], ["Si", 0.5, 0.5, 0.2224], ["Si", 0.6667, 0.8333, 0.2224], ["Si", 0.5, 1.0, 0.2224], ["Si", 0.6667, 0.3333, 0.2224], ["Si", 0.8333, 0.6667, 0.2224], ["Si", 0.8333, 0.1667, 0.2224], ["C", 0.1667, 0.6667, 0.2363], ["C", 0.3333, 0.0, 0.2363], ["C", 0.1667, 0.1667, 0.2363], ["C", 0.3333, 0.5, 0.2363], ["C", 0.5, 0.8333, 0.2363], ["C", 0.5, 0.3333, 0.2363], ["C", 0.6667, 0.6667, 0.2363], ["C", 0.8333, 0.0, 0.2363], ["C", 0.6667, 0.1667, 0.2363], ["C", 0.8333, 0.5, 0.2363], ["C", 0.0, 0.8333, 0.2363], ["C", 0.0, 0.3333, 0.2363], ["H", 0.1667, 0.6667, 0.2599], ["H", 0.3333, 0.0, 0.2599], ["H", 0.1667, 0.1667, 0.2599], ["H", 0.3333, 0.5, 0.2599], ["H", 0.5, 0.8333, 0.2599], ["H", 0.5, 0.3333, 0.2599], ["H", 0.6667, 0.6667, 0.2599], ["H", 0.8333, 0.0, 0.2599], ["H", 0.6667, 0.1667, 0.2599], ["H", 0.8333, 0.5, 0.2599], ["H", 0.0, 0.8333, 0.2599], ["H", 0.0, 0.3333, 0.2599], ["O", 0.876, 0.1671, 0.79], ["O", 0.1477, 0.8426, 0.9632], ["Ti", 0.3593, 0.651, 0.9235], ["Ti", 0.8383, 0.5116, 0.9372], ["Ti", 0.3794, 0.2261, 0.7204], ["Ti", 0.8359, 0.0311, 0.6968], ["O", 0.9848, 0.9854, 0.9638], ["Ti", 0.723, 0.7364, 0.7781], ["O", 0.2752, 0.3702, 0.8074], ["O", 0.0321, 0.7188, 0.69], ["O", 0.7031, 0.5656, 0.6939], ["Ti", 0.4524, 0.9965, 0.7193], ["O", 0.9423, 0.6736, 0.9151], ["O", 0.8553, 0.1707, 0.9643], ["O", 0.5735, 0.571, 0.7509], ["O", 0.8323, 0.1897, 0.6412], ["O", 0.4692, 0.3651, 0.8499], ["O", 0.705, 0.3534, 0.8631], ["O", 0.6425, 0.0011, 0.6895], ["O", 0.1549, 0.3492, 0.9651], ["Ti", 0.1566, 0.6808, 0.6712], ["O", 0.491, 0.4809, 0.9641], ["O", 0.35, 0.574, 0.7698], ["O", 0.5227, 0.706, 0.6944], ["O", 0.8278, 0.3017, 0.6888], ["O", 0.8404, 0.2091, 0.8563], ["O", 0.5065, 0.1538, 0.6926], ["O", 0.551, 0.1629, 0.9066], ["O", 0.4735, 0.0902, 0.8382], ["O", 0.5254, 0.0063, 0.641], ["Ti", 0.1629, 0.1703, 0.9037], ["O", 0.5792, 0.6182, 0.8074], ["O", 0.3093, 0.7537, 0.8142], ["Ti", 0.5676, 0.2834, 0.8332], ["O", 0.8484, 0.6647, 0.9646], ["O", 0.0191, 0.51, 0.6414], ["Ti", 0.6546, 0.2987, 0.767], ["O", 0.3082, 0.2906, 0.7507], ["O", 0.6578, 0.3164, 0.641], ["O", 0.0206, 0.007, 0.6402], ["O", 0.8692, 0.3688, 0.915], ["O", 0.1791, 0.4931, 0.915], ["O", 0.73, 0.3019, 0.8066], ["Ti", 0.6601, 0.1887, 0.6676], ["Ti", 0.4719, 0.6963, 0.7395], ["Ti", 0.6606, 0.666, 0.6679], ["O", 0.3632, 0.1854, 0.964], ["O", 0.3167, 0.1798, 0.6401], ["O", 0.6845, 0.8712, 0.9641], ["O", 0.1332, 0.99, 0.9111], ["O", 0.1414, 0.8198, 0.6412], ["O", 0.3257, 0.3048, 0.6913], ["O", 0.5233, 0.3319, 0.7922], ["O", 0.32, 0.5478, 0.8484], ["O", 0.7059, 0.0404, 0.9128], ["Ti", 0.7281, 0.0435, 0.7667], ["O", 0.4187, 0.825, 0.7392], ["O", 0.8485, 0.0543, 0.7345], ["Ti", 0.823, 0.0061, 0.9389], ["O", 0.3322, 0.0412, 0.7356], ["O", 0.3866, 0.8223, 0.91], ["Ti", 0.4872, 0.3407, 0.9404], ["O", 0.5726, 0.8558, 0.8488], ["Ti", 0.5221, 0.0012, 0.9243], ["Ti", 0.4932, 0.8321, 0.6676], ["Ti", 0.4134, 0.4211, 0.7773], ["Ti", 0.2564, 0.5641, 0.8108], ["Ti", 0.7271, 0.5491, 0.7327], ["O", 0.8034, 0.8617, 0.8096], ["O", 0.666, 0.4847, 0.918], ["Ti", 0.0076, 0.8598, 0.6704], ["O", 0.1498, 0.3245, 0.6412], ["O", 0.1399, 0.0191, 0.6888], ["Ti", 0.3065, 0.371, 0.8474], ["O", 0.3494, 0.6699, 0.9632], ["O", 0.5851, 0.9796, 0.7958], ["O", 0.0111, 0.1899, 0.6855], ["O", 0.8449, 0.717, 0.7535], ["O", 0.8362, 0.861, 0.6865], ["O", 0.0617, 0.4562, 0.8145], ["O", 0.3446, 0.841, 0.6872], ["Ti", 0.7426, 0.2438, 0.8868], ["O", 0.6465, 0.8334, 0.7581], ["Ti", 0.8882, 0.288, 0.8195], ["Ti", 0.4727, 0.9196, 0.8266], ["O", 0.6318, 0.1283, 0.7474], ["Ti", 0.0348, 0.3577, 0.9372], ["Ti", 0.9977, 0.3512, 0.6698], ["O", 0.5648, 0.3424, 0.7345], ["Ti", 0.7005, 0.6703, 0.9053], ["O", 0.5248, 0.6514, 0.9111], ["O", 0.5023, 0.0062, 0.9638], ["O", 0.8086, 0.4541, 0.7541], ["O", 0.0041, 0.1804, 0.919], ["O", 0.6697, 0.3547, 0.9636], ["O", 0.5297, 0.5291, 0.6421], ["Ti", 0.1857, 0.1864, 0.6659], ["O", 0.3352, 0.6961, 0.6416], ["O", 0.9833, 0.4853, 0.9635], ["O", 0.3477, 0.3082, 0.9131], ["O", 0.7246, 0.6895, 0.8666], ["Ti", 0.0167, 0.8483, 0.9368], ["O", 0.1289, 0.5154, 0.6895], ["O", 0.8379, 0.8547, 0.919], ["Ti", 0.6622, 0.758, 0.8366], ["O", 0.8293, 0.701, 0.6418], ["O", 0.641, 0.8201, 0.6416], ["O", 0.1582, 0.2126, 0.8657]]}, "structure_after_r2scan": {"lattice_angstrom": [[9.228, 5.328, 0.0], [-9.228, 5.328, 0.0], [0.0, 0.0, 45.287]], "sites_fractional": [["Si", 0.0016, 0.5007, 0.6052], ["Si", 0.164, 0.8321, 0.6051], ["Si", 0.0034, 0.0007, 0.6048], ["Si", 0.1639, 0.3318, 0.605], ["Si", 0.3329, 0.6685, 0.6048], ["Si", 0.3315, 0.1687, 0.6045], ["Si", 0.5046, 0.5021, 0.6057], ["Si", 0.664, 0.8304, 0.6047], ["Si", 0.5033, 0.9995, 0.6048], ["Si", 0.6636, 0.3292, 0.6053], ["Si", 0.8338, 0.671, 0.6055], ["Si", 0.8327, 0.169, 0.6051], ["C", 0.1664, 0.6671, 0.5911], ["C", 0.3339, 0.0001, 0.5926], ["C", 0.1657, 0.1678, 0.5902], ["C", 0.3342, 0.5002, 0.5928], ["C", 0.4996, 0.8325, 0.5906], ["C", 0.5004, 0.3343, 0.5915], ["C", 0.6676, 0.6674, 0.5906], ["C", 0.8332, 1.0, 0.5927], ["C", 0.6665, 0.1662, 0.5904], ["C", 0.8326, 0.5006, 0.5931], ["C", 0.0001, 0.8336, 0.5907], ["C", 0.9997, 0.3342, 0.591], ["Si", 0.1665, 0.6667, 0.5495], ["Si", 0.3334, 0.9999, 0.55], ["Si", 0.1662, 0.1668, 0.5492], ["Si", 0.3336, 0.4999, 0.5501], ["Si", 0.4999, 0.8331, 0.5493], ["Si", 0.5002, 0.3337, 0.5497], ["Si", 0.6669, 0.6667, 0.5494], ["Si", 0.8333, 0.9999, 0.5501], ["Si", 0.6665, 0.1665, 0.5493], ["Si", 0.8331, 0.5001, 0.5502], ["Si", 0.9998, 0.8332, 0.5494], ["Si", 0.9998, 0.3334, 0.5495], ["C", 0.1667, 0.5, 0.5357], ["C", 0.3333, 0.8333, 0.5357], ["C", 0.1667, 1.0, 0.5357], ["C", 0.3333, 0.3333, 0.5357], ["C", 0.5, 0.6667, 0.5357], ["C", 0.5, 0.1667, 0.5357], ["C", 0.6667, 0.5, 0.5357], ["C", 0.8333, 0.8333, 0.5357], ["C", 0.6667, 1.0, 0.5357], ["C", 0.8333, 0.3333, 0.5357], ["C", 0.0, 0.6667, 0.5357], ["C", 0.0, 0.1667, 0.5357], ["Si", 0.1667, 0.5, 0.4939], ["Si", 0.3333, 0.8333, 0.4939], ["Si", 0.1667, 1.0, 0.4939], ["Si", 0.3333, 0.3333, 0.4939], ["Si", 0.5, 0.6667, 0.4939], ["Si", 0.5, 0.1667, 0.4939], ["Si", 0.6667, 0.5, 0.4939], ["Si", 0.8333, 0.8333, 0.4939], ["Si", 0.6667, 1.0, 0.4939], ["Si", 0.8333, 0.3333, 0.4939], ["Si", 0.0, 0.6667, 0.4939], ["Si", 0.0, 0.1667, 0.4939], ["C", 0.1667, 0.6667, 0.48], ["C", 0.3333, 0.0, 0.48], ["C", 0.1667, 0.1667, 0.48], ["C", 0.3333, 0.5, 0.48], ["C", 0.5, 0.8333, 0.48], ["C", 0.5, 0.3333, 0.48], ["C", 0.6667, 0.6667, 0.48], ["C", 0.8333, 0.0, 0.48], ["C", 0.6667, 0.1667, 0.48], ["C", 0.8333, 0.5, 0.48], ["C", 0.0, 0.8333, 0.48], ["C", 0.0, 0.3333, 0.48], ["Si", 0.1667, 0.6667, 0.4383], ["Si", 0.3333, 0.0, 0.4383], ["Si", 0.1667, 0.1667, 0.4383], ["Si", 0.3333, 0.5, 0.4383], ["Si", 0.5, 0.8333, 0.4383], ["Si", 0.5, 0.3333, 0.4383], ["Si", 0.6667, 0.6667, 0.4383], ["Si", 0.8333, 0.0, 0.4383], ["Si", 0.6667, 0.1667, 0.4383], ["Si", 0.8333, 0.5, 0.4383], ["Si", 0.0, 0.8333, 0.4383], ["Si", 0.0, 0.3333, 0.4383], ["C", 1.0, 0.5, 0.4245], ["C", 0.1667, 0.8333, 0.4245], ["C", 0.0, 0.0, 0.4245], ["C", 0.1667, 0.3333, 0.4245], ["C", 0.3333, 0.6667, 0.4245], ["C", 0.3333, 0.1667, 0.4245], ["C", 0.5, 0.5, 0.4245], ["C", 0.6667, 0.8333, 0.4245], ["C", 0.5, 1.0, 0.4245], ["C", 0.6667, 0.3333, 0.4245], ["C", 0.8333, 0.6667, 0.4245], ["C", 0.8333, 0.1667, 0.4245], ["Si", 1.0, 0.5, 0.3827], ["Si", 0.1667, 0.8333, 0.3827], ["Si", 0.0, 0.0, 0.3827], ["Si", 0.1667, 0.3333, 0.3827], ["Si", 0.3333, 0.6667, 0.3827], ["Si", 0.3333, 0.1667, 0.3827], ["Si", 0.5, 0.5, 0.3827], ["Si", 0.6667, 0.8333, 0.3827], ["Si", 0.5, 1.0, 0.3827], ["Si", 0.6667, 0.3333, 0.3827], ["Si", 0.8333, 0.6667, 0.3827], ["Si", 0.8333, 0.1667, 0.3827], ["C", 0.1667, 0.6667, 0.3688], ["C", 0.3333, 0.0, 0.3688], ["C", 0.1667, 0.1667, 0.3688], ["C", 0.3333, 0.5, 0.3688], ["C", 0.5, 0.8333, 0.3688], ["C", 0.5, 0.3333, 0.3688], ["C", 0.6667, 0.6667, 0.3688], ["C", 0.8333, 0.0, 0.3688], ["C", 0.6667, 0.1667, 0.3688], ["C", 0.8333, 0.5, 0.3688], ["C", 0.0, 0.8333, 0.3688], ["C", 0.0, 0.3333, 0.3688], ["H", 0.1667, 0.6667, 0.3452], ["H", 0.3333, 0.0, 0.3452], ["H", 0.1667, 0.1667, 0.3452], ["H", 0.3333, 0.5, 0.3452], ["H", 0.5, 0.8333, 0.3452], ["H", 0.5, 0.3333, 0.3452], ["H", 0.6667, 0.6667, 0.3452], ["H", 0.8333, 0.0, 0.3452], ["H", 0.6667, 0.1667, 0.3452], ["H", 0.8333, 0.5, 0.3452], ["H", 0.0, 0.8333, 0.3452], ["H", 0.0, 0.3333, 0.3452], ["Si", 0.9967, 0.4961, 0.0002], ["Si", 0.1638, 0.8336, 0.9994], ["Si", 0.997, 0.9959, 0.0], ["Si", 0.165, 0.334, 0.0007], ["Si", 0.3342, 0.666, 0.9998], ["Si", 0.3367, 0.1672, 0.0001], ["Si", 0.4976, 0.4965, 0.0006], ["Si", 0.6676, 0.8369, 0.0002], ["Si", 0.4995, 0.9996, 0.9997], ["Si", 0.666, 0.3343, 1.0], ["Si", 0.8344, 0.6648, 0.0004], ["Si", 0.836, 0.1659, 0.0002], ["C", 0.1656, 0.6658, 0.0124], ["C", 0.3324, 0.9985, 0.0134], ["C", 0.1664, 0.1654, 0.0125], ["C", 0.333, 0.4996, 0.014], ["C", 0.4995, 0.8332, 0.0137], ["C", 0.5006, 0.333, 0.0149], ["C", 0.6661, 0.6668, 0.0125], ["C", 0.8341, 1.0, 0.0146], ["C", 0.6676, 0.1668, 0.0128], ["C", 0.8328, 0.4987, 0.0143], ["C", 0.9988, 0.8321, 0.0144], ["C", 0.999, 0.3328, 0.0147], ["Si", 0.1663, 0.6665, 0.055], ["Si", 0.333, 0.9995, 0.0553], ["Si", 0.1665, 0.1662, 0.0551], ["Si", 0.3333, 0.4999, 0.0556], ["Si", 0.4999, 0.8333, 0.0554], ["Si", 0.5002, 0.3332, 0.0559], ["Si", 0.6666, 0.6668, 0.0551], ["Si", 0.8335, 0.0, 0.0558], ["Si", 0.6669, 0.1668, 0.0551], ["Si", 0.8331, 0.4995, 0.0557], ["Si", 0.9997, 0.8331, 0.0557], ["Si", 0.9995, 0.3332, 0.0559], ["C", 0.1667, 0.5, 0.0694], ["C", 0.3333, 0.8333, 0.0694], ["C", 0.1667, 1.0, 0.0694], ["C", 0.3333, 0.3333, 0.0694], ["C", 0.5, 0.6667, 0.0694], ["C", 0.5, 0.1667, 0.0694], ["C", 0.6667, 0.5, 0.0694], ["C", 0.8333, 0.8333, 0.0694], ["C", 0.6667, 1.0, 0.0694], ["C", 0.8333, 0.3333, 0.0694], ["C", 0.0, 0.6667, 0.0694], ["C", 0.0, 0.1667, 0.0694], ["Si", 0.1667, 0.5, 0.1112], ["Si", 0.3333, 0.8333, 0.1112], ["Si", 0.1667, 1.0, 0.1112], ["Si", 0.3333, 0.3333, 0.1112], ["Si", 0.5, 0.6667, 0.1112], ["Si", 0.5, 0.1667, 0.1112], ["Si", 0.6667, 0.5, 0.1112], ["Si", 0.8333, 0.8333, 0.1112], ["Si", 0.6667, 1.0, 0.1112], ["Si", 0.8333, 0.3333, 0.1112], ["Si", 0.0, 0.6667, 0.1112], ["Si", 0.0, 0.1667, 0.1112], ["C", 0.1667, 0.6667, 0.1251], ["C", 0.3333, 0.0, 0.1251], ["C", 0.1667, 0.1667, 0.1251], ["C", 0.3333, 0.5, 0.1251], ["C", 0.5, 0.8333, 0.1251], ["C", 0.5, 0.3333, 0.1251], ["C", 0.6667, 0.6667, 0.1251], ["C", 0.8333, 0.0, 0.1251], ["C", 0.6667, 0.1667, 0.1251], ["C", 0.8333, 0.5, 0.1251], ["C", 0.0, 0.8333, 0.1251], ["C", 0.0, 0.3333, 0.1251], ["Si", 0.1667, 0.6667, 0.1668], ["Si", 0.3333, 0.0, 0.1668], ["Si", 0.1667, 0.1667, 0.1668], ["Si", 0.3333, 0.5, 0.1668], ["Si", 0.5, 0.8333, 0.1668], ["Si", 0.5, 0.3333, 0.1668], ["Si", 0.6667, 0.6667, 0.1668], ["Si", 0.8333, 0.0, 0.1668], ["Si", 0.6667, 0.1667, 0.1668], ["Si", 0.8333, 0.5, 0.1668], ["Si", 0.0, 0.8333, 0.1668], ["Si", 0.0, 0.3333, 0.1668], ["C", 1.0, 0.5, 0.1806], ["C", 0.1667, 0.8333, 0.1806], ["C", 0.0, 0.0, 0.1806], ["C", 0.1667, 0.3333, 0.1806], ["C", 0.3333, 0.6667, 0.1806], ["C", 0.3333, 0.1667, 0.1806], ["C", 0.5, 0.5, 0.1806], ["C", 0.6667, 0.8333, 0.1806], ["C", 0.5, 1.0, 0.1806], ["C", 0.6667, 0.3333, 0.1806], ["C", 0.8333, 0.6667, 0.1806], ["C", 0.8333, 0.1667, 0.1806], ["Si", 1.0, 0.5, 0.2224], ["Si", 0.1667, 0.8333, 0.2224], ["Si", 0.0, 0.0, 0.2224], ["Si", 0.1667, 0.3333, 0.2224], ["Si", 0.3333, 0.6667, 0.2224], ["Si", 0.3333, 0.1667, 0.2224], ["Si", 0.5, 0.5, 0.2224], ["Si", 0.6667, 0.8333, 0.2224], ["Si", 0.5, 1.0, 0.2224], ["Si", 0.6667, 0.3333, 0.2224], ["Si", 0.8333, 0.6667, 0.2224], ["Si", 0.8333, 0.1667, 0.2224], ["C", 0.1667, 0.6667, 0.2363], ["C", 0.3333, 0.0, 0.2363], ["C", 0.1667, 0.1667, 0.2363], ["C", 0.3333, 0.5, 0.2363], ["C", 0.5, 0.8333, 0.2363], ["C", 0.5, 0.3333, 0.2363], ["C", 0.6667, 0.6667, 0.2363], ["C", 0.8333, 0.0, 0.2363], ["C", 0.6667, 0.1667, 0.2363], ["C", 0.8333, 0.5, 0.2363], ["C", 0.0, 0.8333, 0.2363], ["C", 0.0, 0.3333, 0.2363], ["H", 0.1667, 0.6667, 0.2599], ["H", 0.3333, 0.0, 0.2599], ["H", 0.1667, 0.1667, 0.2599], ["H", 0.3333, 0.5, 0.2599], ["H", 0.5, 0.8333, 0.2599], ["H", 0.5, 0.3333, 0.2599], ["H", 0.6667, 0.6667, 0.2599], ["H", 0.8333, 0.0, 0.2599], ["H", 0.6667, 0.1667, 0.2599], ["H", 0.8333, 0.5, 0.2599], ["H", 0.0, 0.8333, 0.2599], ["H", 0.0, 0.3333, 0.2599], ["O", 0.8563, 0.1035, 0.7933], ["O", 0.1475, 0.8388, 0.9634], ["Ti", 0.343, 0.6407, 0.9244], ["Ti", 0.8367, 0.5014, 0.937], ["Ti", 0.3578, 0.1804, 0.7165], ["Ti", 0.8358, 0.0134, 0.6972], ["O", 0.9783, 0.9754, 0.9637], ["Ti", 0.697, 0.682, 0.779], ["O", 0.2584, 0.3173, 0.8038], ["O", 0.0376, 0.7142, 0.6897], ["O", 0.7038, 0.5477, 0.6936], ["Ti", 0.4468, 0.9644, 0.7189], ["O", 0.9542, 0.6618, 0.9161], ["O", 0.8547, 0.1635, 0.964], ["O", 0.5547, 0.5284, 0.7481], ["O", 0.8308, 0.185, 0.6411], ["O", 0.4512, 0.3114, 0.8485], ["O", 0.6975, 0.32, 0.8604], ["O", 0.6465, 0.9856, 0.6885], ["O", 0.1535, 0.3446, 0.965], ["Ti", 0.1578, 0.668, 0.6705], ["O", 0.4876, 0.4779, 0.9644], ["O", 0.3328, 0.5284, 0.7669], ["O", 0.525, 0.6888, 0.6929], ["O", 0.8206, 0.291, 0.6888], ["O", 0.8339, 0.1763, 0.8574], ["O", 0.4958, 0.1247, 0.6921], ["O", 0.5475, 0.1463, 0.9054], ["O", 0.4555, 0.0471, 0.8367], ["O", 0.5262, 0.9953, 0.6408], ["Ti", 0.1592, 0.1596, 0.9033], ["O", 0.5499, 0.5473, 0.804], ["O", 0.2823, 0.7025, 0.8106], ["Ti", 0.5568, 0.2383, 0.831], ["O", 0.8482, 0.6592, 0.9642], ["O", 0.0182, 0.503, 0.6416], ["Ti", 0.6416, 0.2535, 0.7646], ["O", 0.289, 0.2371, 0.7485], ["O", 0.651, 0.3037, 0.6412], ["O", 0.0246, 0.0024, 0.6407], ["O", 0.8593, 0.3528, 0.915], ["O", 0.1673, 0.4823, 0.9147], ["O", 0.7185, 0.2533, 0.8045], ["Ti", 0.6543, 0.1736, 0.6668], ["Ti", 0.462, 0.6577, 0.737], ["Ti", 0.6669, 0.6515, 0.6672], ["O", 0.3609, 0.1815, 0.9643], ["O", 0.3186, 0.1789, 0.6399], ["O", 0.6802, 0.8633, 0.9642], ["O", 0.1266, 0.9801, 0.9114], ["O", 0.1447, 0.8159, 0.6413], ["O", 0.3275, 0.2965, 0.6915], ["O", 0.508, 0.2805, 0.7906], ["O", 0.3491, 0.5255, 0.8412], ["O", 0.7001, 0.0245, 0.913], ["Ti", 0.7134, 0.9948, 0.7675], ["O", 0.4111, 0.7873, 0.7379], ["O", 0.8401, 0.0248, 0.7354], ["Ti", 0.8211, 0.9918, 0.939], ["O", 0.323, 0.0012, 0.7352], ["O", 0.3757, 0.8121, 0.9101], ["Ti", 0.4827, 0.3373, 0.9412], ["O", 0.5345, 0.81, 0.8477], ["Ti", 0.5171, 0.9877, 0.9245], ["Ti", 0.4978, 0.8167, 0.6665], ["Ti", 0.4013, 0.3701, 0.7742], ["Ti", 0.2446, 0.5201, 0.8054], ["Ti", 0.7111, 0.5046, 0.7318], ["O", 0.7461, 0.7971, 0.8119], ["O", 0.6631, 0.4807, 0.9182], ["Ti", 0.0194, 0.8567, 0.6705], ["O", 0.1475, 0.318, 0.6413], ["O", 0.1562, 0.0207, 0.6896], ["Ti", 0.2996, 0.3318, 0.843], ["O", 0.3413, 0.6648, 0.9638], ["O", 0.557, 0.9292, 0.7937], ["O", 0.0058, 0.1787, 0.6858], ["O", 0.8235, 0.6617, 0.7562], ["O", 0.8434, 0.849, 0.6866], ["O", 0.0531, 0.4026, 0.8134], ["O", 0.3447, 0.821, 0.6867], ["Ti", 0.7375, 0.2214, 0.8869], ["O", 0.6346, 0.7895, 0.757], ["Ti", 0.8743, 0.2396, 0.8196], ["Ti", 0.4419, 0.8725, 0.8241], ["O", 0.6224, 0.085, 0.7465], ["Ti", 0.0265, 0.3433, 0.9376], ["Ti", 0.9895, 0.339, 0.6699], ["O", 0.5473, 0.3013, 0.7338], ["Ti", 0.6793, 0.6558, 0.9053], ["O", 0.5066, 0.6373, 0.9128], ["O", 0.4999, 0.0012, 0.9638], ["O", 0.7959, 0.407, 0.7515], ["O", 0.0006, 0.1691, 0.919], ["O", 0.6649, 0.3499, 0.9636], ["O", 0.5328, 0.5192, 0.6417], ["Ti", 0.1878, 0.1853, 0.6652], ["O", 0.3345, 0.6855, 0.6412], ["O", 0.9773, 0.4754, 0.9636], ["O", 0.3428, 0.298, 0.9132], ["O", 0.6814, 0.6462, 0.8662], ["Ti", 0.013, 0.8344, 0.9371], ["O", 0.1267, 0.5035, 0.6894], ["O", 0.8281, 0.8362, 0.9185], ["Ti", 0.5919, 0.6808, 0.8361], ["O", 0.8336, 0.6941, 0.6418], ["O", 0.6432, 0.8097, 0.6411], ["O", 0.1492, 0.1962, 0.8649]]}, "definitions": "The barrier for holes is the channel's valence edge less the insulator's, and that for electrons is the insulator's conduction edge less the channel's. By our own rule, the glass's valence edge passes over one filled level for every 20 anions, which in oxides usually puts it 0.2 to 0.7 eV under the highest, and with nitrogen can put it further. Its conduction edge passes over up to as many empty levels that are spread over fewer than ten atoms.", "notes_on_the_results": {"known_limit": "Against 12 measured cases on GaN and SiC, ten of this method's conduction edges were within about 0.8 eV, as often high as low. MgO's was about 3 eV too low, and that of an oxide of Al and Ti 1.5 eV too high. So a change in the barrier for electrons between insulators was no better than predicting none. "}, "run_times": ["r²SCAN and HSE06 on the channel's crystal (8 atoms): 8 s on 16 vCPUs (Intel Xeon).", "melt, quench and vibrations of the glass with PET-MAD, 6 runs (105 atoms): 1,273 to 3,228 s each on 4 vCPUs (AMD EPYC, Intel Xeon).", "r²SCAN relaxation of the glass in the DFT code, 6 runs (105 atoms): 143 to 1,404 s each on 16 vCPUs (AMD EPYC, Intel Xeon).", "levels of the glass in the DFT code, once with HSE06 and twice with dielectric-dependent PBE0, 6 runs (105 atoms): 282 to 732 s each on 16 vCPUs (AMD EPYC).", "melt and quench of the insulator on the channel with PET-MAD, 10 runs (276 atoms): 699 to 2,722 s each on 16 vCPUs (AMD EPYC, Intel Xeon).", "r²SCAN relaxation of the stack in the DFT code, 10 runs (372 atoms): 175 to 403 s each on 16 vCPUs (AMD EPYC, Intel Xeon)."]}